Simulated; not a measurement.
{"material": "β-Al₁.₅In₀.₂₅Ga₀.₂₅O₃/β-Al₀.₅Ga₁.₅O₃ on β-Al₁.₅In₀.₂₅Ga₀.₂₅O₃(001)", "family": "junctions of β-Ga₂O₃'s alloys", "design": {"substrate": "beta-Al1.5In0.25Ga0.25O3", "face": "001", "first": "beta-Al1.5In0.25Ga0.25O3", "second": "beta-Al0.5Ga1.5O3"}, "junction": "β-Al₁.₅In₀.₂₅Ga₀.₂₅O₃/β-Al₀.₅Ga₁.₅O₃ on β-Al₁.₅In₀.₂₅Ga₀.₂₅O₃(001)", "structure": "β-gallia", "substrate": "β-Al₁.₅In₀.₂₅Ga₀.₂₅O₃", "face": "(001)", "method": {"program": "dft", "version": "0.2.0 for most permittivities and relaxations of superlattices", "settings": "PAW at 520 eV. Each layer is relaxed in r²SCAN as a strained bulk crystal. Its band edges are those of a dielectric-dependent hybrid, which is PBE0 with its share of exact exchange set once to the inverse of the layer's electronic permittivity in r²SCAN. r²SCAN adds the shifts from a finer k-mesh and from spin–orbit coupling. The potentials at the atoms of an r²SCAN superlattice line up the two layers, whose middles are held while the interfaces relax, and the barriers are the mean of its two interfaces'."}, "check_against_measurements": {"summary": "The barrier for electrons was compared with 10 measured junctions of β-(Al,Ga)₂O₃ on β-Ga₂O₃ (Bhuiyan et al., 2020, 2021 and 2023; Wakabayashi et al., 2018), each a valence offset from photoemission plus measured gaps, with up to 52% Al, which was rounded to eighths. Its mean error was 0.07 eV in a value and 0.12 eV in a change between two junctions, but nine of the ten come from one laboratory and are uncertain by 0.15 to 0.2 eV, and four are on (100), which isn't offered here since its calculated value depends by up to 0.2 eV on where the alloy's cell is cut. The barrier for holes, on which the type of alignment rests, failed its check, and the face's effect, alloys with In or more Al, other substrates and the gaps are unchecked.", "properties": {"barrier for electrons": {"bar": "met", "least_change_taken_as_resolved": "0.2 eV"}}, "failed": {"barrier for holes": "an error in a change of 0.133 eV, against a bar of 0.06 and 0.125 for predicting no change"}}, "warnings": "An alloy is one small ordered cell, the interfaces are undoped, and the atoms don't vibrate. Whether a layer could be grown, or would relax its strain, separate or take another structure, is untested.", "definitions": "The barrier for electrons is the second layer's conduction edge less the first's, and that for holes is the first's valence edge less the second's. Of the four methods, the last is the result, and the only one that the check against measurements speaks of. The substrate only sets the lattice in the plane. Strain is positive under tension, against a lattice that in an alloy is interpolated linearly between calculated ones.", "barriers_from_the_first_layer_into_the_second_eV": {"r²SCAN": {"electrons": -0.43, "holes": -0.025}, "HSE06": {"electrons": -0.357, "holes": -0.055}, "dielectric-dependent hybrid": {"electrons": -0.464, "holes": -0.269}, "that hybrid with spin–orbit coupling": {"electrons": -0.464, "holes": -0.269}}, "calculated_alignment": "straddling (type I)", "layers": [{"material": "β-Al₁.₅In₀.₂₅Ga₀.₂₅O₃", "is_an_ordered_model_of_an_alloy": true, "strains_along_the_cell_vectors_in_the_plane_percent": [0.0, 0.0], "principal_strains_in_the_plane_percent": [0.0, 0.0], "strain_along_the_growth_percent": 0.29, "mean_bonds_A": {"In–O": 2.129, "Al–O": 1.949, "Al–O in tetrahedra": 1.779, "Ga–O in tetrahedra": 1.825}, "electronic_permittivity_r2scan": 3.21, "share_of_exact_exchange": 0.312, "orbitals_of_the_edges_r2scan": {"valence": {"O 2p": 0.978, "Al 3p": 0.013}, "conduction": {"O 2s": 0.276, "O 2p": 0.119, "In 5s": 0.22, "Al 3s": 0.196, "Al 3p": 0.02, "Ga 4s": 0.158, "Ga 4p": 0.006}}, "gap_eV": {"r²SCAN": 3.873, "HSE06": 4.961, "dielectric-dependent hybrid": 6.34, "that hybrid with spin–orbit coupling": 6.341}, "structure_before_relaxing_A": {"symbols": ["O", "O", "O", "O", "O", "O", "O", "O", "O", "O", "O", "O", "In", "Al", "Al", "Al", "Al", "Al", "Al", "Ga"], "cell": [[12.101, 0.0, 0.0], [0.0, 2.989, 0.0], [-1.335365, 0.0, 5.560914]], "positions": [[1.849775, 0.0, 0.611701], [7.900275, 1.4945, 0.611701], [5.658907, 0.0, 1.429155], [11.709407, 1.4945, 1.429155], [9.423972, 0.0, 2.430119], [3.373472, 1.4945, 2.430119], [1.341662, 0.0, 3.130794], [7.392162, 1.4945, 3.130794], [5.106728, 0.0, 4.131759], [-0.943772, 1.4945, 4.131759], [8.91586, 0.0, 4.949213], [2.86536, 1.4945, 4.949213], [7.567355, 0.0, 1.746127], [1.516855, 1.4945, 1.746127], [3.198279, 0.0, 3.814787], [9.248779, 1.4945, 3.814787], [10.73816, 0.0, 1.139987], [4.68766, 1.4945, 1.139987], [0.027475, 0.0, 4.420926], [6.077975, 1.4945, 4.420926]]}, "structure_after_relaxing_A": {"symbols": ["O", "O", "O", "O", "O", "O", "O", "O", "O", "O", "O", "O", "In", "Al", "Al", "Al", "Al", "Al", "Al", "Ga"], "cell": [[12.101, 0.0, 0.0], [0.0, 2.989, 0.0], [-1.314261, 0.0, 5.577168]], "positions": [[1.792854, -0.0, 0.624003], [7.976914, 1.4945, 0.45663], [5.424506, -0.0, 1.309339], [11.752637, 1.4945, 1.470615], [9.622158, -0.0, 2.54175], [3.289901, 1.4945, 2.373172], [1.326053, 0.0, 3.155406], [7.511254, 1.4945, 3.326139], [4.991334, 0.0, 4.024933], [-0.821922, 1.4945, 4.210424], [9.1577, 0.0, 5.055268], [2.860533, 1.4945, 4.886291], [7.533451, -0.0, 1.794691], [1.474768, 1.4945, 1.765177], [3.13531, 0.0, 3.745907], [9.426381, 1.4945, 3.930746], [10.841709, -0.0, 1.210328], [4.51138, 1.4945, 1.043922], [0.07608, -0.0, 4.471648], [5.984391, 1.4945, 4.375289]]}}, {"material": "β-Al₀.₅Ga₁.₅O₃", "is_an_ordered_model_of_an_alloy": true, "strains_along_the_cell_vectors_in_the_plane_percent": [-0.34, -0.6], "principal_strains_in_the_plane_percent": [-0.6, -0.34], "strain_along_the_growth_percent": 0.22, "mean_bonds_A": {"Al–O": 1.936, "Ga–O": 1.985, "Ga–O in tetrahedra": 1.841}, "electronic_permittivity_r2scan": 3.55, "share_of_exact_exchange": 0.282, "orbitals_of_the_edges_r2scan": {"valence": {"O 2p": 0.984, "Ga 4p": 0.006, "Ga 3d": 0.006}, "conduction": {"O 2s": 0.308, "O 2p": 0.046, "Al 3s": 0.074, "Ga 4s": 0.558, "Ga 4p": 0.014}}, "gap_eV": {"r²SCAN": 3.418, "HSE06": 4.55, "dielectric-dependent hybrid": 5.608, "that hybrid with spin–orbit coupling": 5.608}, "structure_before_relaxing_A": {"symbols": ["O", "O", "O", "O", "O", "O", "O", "O", "O", "O", "O", "O", "Al", "Ga", "Al", "Ga", "Ga", "Ga", "Ga", "Ga"], "cell": [[12.101, 0.0, 0.0], [0.0, 2.989, 0.0], [-1.38492, 0.0, 5.608793]], "positions": [[1.844324, 0.0, 0.616967], [7.894824, 1.4945, 0.616967], [5.646172, 0.0, 1.44146], [11.696672, 1.4945, 1.44146], [9.402317, 0.0, 2.451043], [3.351817, 1.4945, 2.451043], [1.313763, 0.0, 3.157751], [7.364263, 1.4945, 3.157751], [5.069909, 0.0, 4.167333], [-0.980591, 1.4945, 4.167333], [8.871756, 0.0, 4.991826], [2.821256, 1.4945, 4.991826], [7.551795, 0.0, 1.761161], [1.501295, 1.4945, 1.761161], [3.164285, 0.0, 3.847632], [9.214785, 1.4945, 3.847632], [10.728001, 0.0, 1.149803], [4.677501, 1.4945, 1.149803], [-0.011921, 0.0, 4.458991], [6.038579, 1.4945, 4.458991]]}, "structure_after_relaxing_A": {"symbols": ["O", "O", "O", "O", "O", "O", "O", "O", "O", "O", "O", "O", "Al", "Ga", "Al", "Ga", "Ga", "Ga", "Ga", "Ga"], "cell": [[12.101, 0.0, 0.0], [0.0, 2.989, 0.0], [-1.394196, 0.0, 5.605155]], "positions": [[1.883945, 0.0, 0.621674], [7.848375, 1.4945, 0.649502], [5.690608, -0.0, 1.438473], [11.707416, 1.4945, 1.443942], [9.334885, -0.0, 2.413363], [3.381414, 1.4945, 2.494245], [1.371919, 0.0, 3.191792], [7.325391, 1.4945, 3.110909], [5.016196, 0.0, 4.166681], [-1.000612, 1.4945, 4.161213], [8.822859, -0.0, 4.983481], [2.858429, 1.4945, 4.955652], [7.510161, 0.0, 1.761284], [1.511885, 1.4945, 1.787414], [3.196643, -0.0, 3.843871], [9.194919, 1.4945, 3.817741], [10.692308, -0.0, 1.142766], [4.674074, 1.4945, 1.137131], [0.014496, -0.0, 4.462388], [6.032731, 1.4945, 4.468024]]}}], "superlattice": {"thicknesses_A": {"β-Al₀.₅Ga₁.₅O₃": 14.0, "β-Al₁.₅In₀.₂₅Ga₀.₂₅O₃": 13.9}, "atoms_held": [1, 4, 7, 10, 13, 16, 19, 21, 23, 25, 26, 28, 31, 34, 37, 39, 41, 44, 46, 48, 51, 53, 54, 56, 58, 60, 63, 66, 69, 72, 75, 78, 80, 82, 85, 88, 91, 93, 95, 98], "structure_before_relaxing_A": {"symbols": ["O", "O", "O", "O", "O", "O", "O", "O", "O", "O", "O", "O", "O", "O", "O", "O", "O", "O", "O", "O", "O", "O", "O", "O", "O", "O", "O", "O", "O", "O", "Al", "Al", "Al", "Ga", "Ga", "Ga", "Al", "Al", "Ga", "Ga", "Ga", "Ga", "Ga", "Ga", "Ga", "Ga", "Ga", "Ga", "Ga", "Ga", "O", "O", "O", "O", "O", "O", "O", "O", "O", "O", "O", "O", "O", "O", "O", "O", "O", "O", "O", "O", "O", "O", "O", "O", "O", "O", "O", "O", "O", "O", "In", "In", "Al", "Al", "Al", "Al", "Al", "Al", "Al", "Al", "Al", "Al", "Al", "Al", "Al", "Al", "Al", "Ga", "Ga", "Ga"], "cell": [[12.101, 0.0, 0.0], [0.0, 2.989, 0.0], [5.329858, 0.0, 27.955808]], "positions": [[1.883945, 0.0, 0.621674], [12.590749, 0.0, 6.226829], [11.196553, 0.0, 11.831984], [7.848375, 1.4945, 0.649502], [6.454179, 1.4945, 6.254657], [5.059983, 1.4945, 11.859812], [5.690608, 0.0, 1.438473], [4.296412, 0.0, 7.043628], [2.902216, 0.0, 12.648783], [11.707416, 1.4945, 1.443942], [10.31322, 1.4945, 7.049097], [8.919024, 1.4945, 12.654252], [9.334885, 0.0, 2.413363], [7.940689, 0.0, 8.018518], [6.546493, 0.0, 13.623673], [3.381414, 1.4945, 2.494245], [1.987218, 1.4945, 8.0994], [12.694022, 1.4945, 13.704555], [1.371919, 0.0, 3.191792], [12.078723, 0.0, 8.796947], [7.325391, 1.4945, 3.110909], [5.931195, 1.4945, 8.716064], [5.016196, 0.0, 4.166681], [3.622, 0.0, 9.771836], [11.100388, 1.4945, 4.161213], [9.706192, 1.4945, 9.766368], [8.822859, 0.0, 4.983481], [7.428663, 0.0, 10.588636], [2.858429, 1.4945, 4.955652], [13.565233, 1.4945, 10.560807], [7.510161, 0.0, 1.761284], [6.115965, 0.0, 7.366439], [4.721769, 0.0, 12.971594], [1.511885, 1.4945, 1.787414], [12.218689, 1.4945, 7.392569], [10.824493, 1.4945, 12.997724], [3.196643, 0.0, 3.843871], [1.802447, 0.0, 9.449026], [9.194919, 1.4945, 3.817741], [7.800723, 1.4945, 9.422896], [10.692308, 0.0, 1.142766], [9.298112, 0.0, 6.747921], [7.903916, 0.0, 12.353076], [4.674074, 1.4945, 1.137131], [3.279878, 1.4945, 6.742286], [13.986682, 1.4945, 12.347441], [12.115496, 0.0, 4.462388], [10.7213, 0.0, 10.067543], [6.032731, 1.4945, 4.468024], [4.638535, 1.4945, 10.073179], [9.751233, 0.0, 17.425475], [8.436972, 0.0, 23.002643], [3.834293, 1.4945, 17.258102], [14.621032, 1.4945, 22.83527], [13.382885, 0.0, 18.110811], [12.068624, 0.0, 23.687979], [7.610016, 1.4945, 18.272087], [6.295755, 1.4945, 23.849255], [5.479537, 0.0, 19.343222], [16.266276, 0.0, 24.92039], [11.24828, 1.4945, 19.174644], [9.934019, 1.4945, 24.751812], [10.598693, 0.0, 14.37971], [9.284432, 0.0, 19.956878], [7.970171, 0.0, 25.534046], [4.682894, 1.4945, 14.550443], [15.469633, 1.4945, 20.127611], [14.155372, 1.4945, 25.704779], [14.263974, 0.0, 15.249237], [12.949713, 0.0, 20.826405], [11.635452, 0.0, 26.403573], [8.450718, 1.4945, 15.434728], [7.136457, 1.4945, 21.011896], [5.822196, 1.4945, 26.589064], [6.32934, 0.0, 16.279572], [5.015079, 0.0, 21.85674], [15.801818, 0.0, 27.433908], [12.133173, 1.4945, 16.110595], [10.818912, 1.4945, 21.687763], [9.504651, 1.4945, 27.264931], [15.49183, 0.0, 18.596163], [14.177569, 0.0, 24.173331], [9.433147, 1.4945, 18.566649], [8.118886, 1.4945, 24.143817], [12.40795, 0.0, 14.970211], [11.093689, 0.0, 20.547379], [9.779428, 0.0, 26.124547], [6.598021, 1.4945, 15.15505], [5.28376, 1.4945, 20.732218], [16.070499, 1.4945, 26.309386], [6.699088, 0.0, 18.0118], [5.384827, 0.0, 23.588968], [12.469759, 1.4945, 17.845394], [11.155498, 1.4945, 23.422562], [9.34872, 0.0, 15.695952], [8.034459, 0.0, 21.27312], [6.720198, 0.0, 26.850288], [3.156031, 1.4945, 15.599593], [13.94277, 1.4945, 21.176761], [12.628509, 1.4945, 26.753929]]}, "structure_after_relaxing_A": {"symbols": ["O", "O", "O", "O", "O", "O", "O", "O", "O", "O", "O", "O", "O", "O", "O", "O", "O", "O", "O", "O", "O", "O", "O", "O", "O", "O", "O", "O", "O", "O", "Al", "Al", "Al", "Ga", "Ga", "Ga", "Al", "Al", "Ga", "Ga", "Ga", "Ga", "Ga", "Ga", "Ga", "Ga", "Ga", "Ga", "Ga", "Ga", "O", "O", "O", "O", "O", "O", "O", "O", "O", "O", "O", "O", "O", "O", "O", "O", "O", "O", "O", "O", "O", "O", "O", "O", "O", "O", "O", "O", "O", "O", "In", "In", "Al", "Al", "Al", "Al", "Al", "Al", "Al", "Al", "Al", "Al", "Al", "Al", "Al", "Al", "Al", "Ga", "Ga", "Ga"], "cell": [[12.101, 0.0, 0.0], [0.0, 2.989, 0.0], [5.329858, 0.0, 27.955808]], "positions": [[1.853946, 0.0, 0.567917], [12.590749, 0.0, 6.226829], [11.17979, 0.0, 11.845399], [7.828868, 1.4945, 0.676638], [6.454179, 1.4945, 6.254657], [5.114112, 1.4945, 11.878759], [5.683822, 0.0, 1.403492], [4.296412, 0.0, 7.043628], [2.954839, 0.0, 12.681873], [11.711451, 1.4945, 1.51027], [10.31322, 1.4945, 7.049097], [8.911168, 1.4945, 12.630399], [9.330289, 0.0, 2.414151], [7.940689, 0.0, 8.018518], [6.610803, 0.0, 13.720607], [3.377184, 1.4945, 2.473087], [1.987218, 1.4945, 8.0994], [12.676969, 1.4945, 13.686149], [1.377156, 0.0, 3.188178], [12.078723, 0.0, 8.796947], [7.320446, 1.4945, 3.115873], [5.931195, 1.4945, 8.716064], [5.016157, 0.0, 4.150533], [3.622, 0.0, 9.771836], [11.095762, 1.4945, 4.180325], [9.706192, 1.4945, 9.766368], [8.822859, 0.0, 4.983481], [7.422781, 0.0, 10.592288], [2.858429, 1.4945, 4.955652], [13.582527, 1.4945, 10.574342], [7.499722, 0.0, 1.792258], [6.115965, 0.0, 7.366439], [4.806065, 0.0, 13.013288], [1.516879, 1.4945, 1.758851], [12.218689, 1.4945, 7.392569], [10.796176, 1.4945, 13.012905], [3.187641, 0.0, 3.841171], [1.802447, 0.0, 9.449026], [9.202932, 1.4945, 3.824163], [7.800723, 1.4945, 9.422896], [10.715808, 0.0, 1.165687], [9.298112, 0.0, 6.747921], [7.893524, 0.0, 12.366289], [4.657368, 1.4945, 1.11178], [3.279878, 1.4945, 6.742286], [14.014376, 1.4945, 12.361889], [12.115496, 0.0, 4.462388], [10.718322, 0.0, 10.079494], [6.032731, 1.4945, 4.468024], [4.646621, 1.4945, 10.090808], [9.714482, 0.0, 17.410476], [8.436972, 0.0, 23.002643], [3.868219, 1.4945, 17.246758], [14.621032, 1.4945, 22.83527], [13.382885, 0.0, 18.110811], [12.057287, 0.0, 23.683856], [7.610016, 1.4945, 18.272087], [6.298067, 1.4945, 23.865471], [5.479537, 0.0, 19.343222], [16.252059, 0.0, 24.893801], [11.24828, 1.4945, 19.174644], [9.950178, 1.4945, 24.764689], [10.625889, 0.0, 14.440501], [9.284432, 0.0, 19.956878], [7.991761, 0.0, 25.540454], [4.664299, 1.4945, 14.366219], [15.469633, 1.4945, 20.127611], [14.134422, 1.4945, 25.720053], [14.301765, 0.0, 15.323173], [12.949713, 0.0, 20.826405], [11.696547, 0.0, 26.444835], [8.390678, 1.4945, 15.368504], [7.136457, 1.4945, 21.011896], [5.798986, 1.4945, 26.588057], [6.284045, 0.0, 16.254399], [5.015079, 0.0, 21.85674], [15.723485, 0.0, 27.33402], [12.137197, 1.4945, 16.144224], [10.818912, 1.4945, 21.687763], [9.569553, 1.4945, 27.271285], [15.49183, 0.0, 18.596163], [14.13861, 0.0, 24.177907], [9.433147, 1.4945, 18.566649], [8.130958, 1.4945, 24.149434], [12.461563, 0.0, 15.036975], [11.093689, 0.0, 20.547379], [9.83226, 0.0, 26.138565], [6.506717, 1.4945, 15.110941], [5.28376, 1.4945, 20.732218], [16.0512, 1.4945, 26.241368], [6.687915, 0.0, 17.995657], [5.384827, 0.0, 23.588968], [12.482702, 1.4945, 17.860183], [11.155498, 1.4945, 23.422562], [9.300368, 0.0, 15.680823], [8.034459, 0.0, 21.27312], [6.716702, 0.0, 26.819069], [3.232112, 1.4945, 15.549873], [13.94277, 1.4945, 21.176761], [12.672989, 1.4945, 26.885152]]}}, "run_times": ["r²SCAN relaxation of a strained layer in the DFT code, 2 runs (20 atoms): 25 to 30 s each on 16 vCPUs (AMD EPYC).", "r²SCAN bands and permittivity of a strained layer in the DFT code, 2 runs (20 atoms): 59 to 146 s each on 16 vCPUs (AMD EPYC, Intel Xeon).", "r²SCAN, HSE06, dielectric-dependent hybrid and spin–orbit levels of a strained layer in the DFT code, 2 runs (20 atoms): 78 to 88 s each on 16 vCPUs (AMD EPYC).", "r²SCAN relaxation of the superlattice (100 atoms): 103 s on 16 vCPUs (AMD EPYC)."]}